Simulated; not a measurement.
{"formula": "Ba2Ag2SbAs", "space_group": "P-6m2", "property": "band gap under pressure", "method": {"name": "r²SCAN+rVV10, from cells of slightly less and more volume with the shape and atoms relaxed, at 0 K", "program": "dft", "known_error": "In our tests of r²SCAN on nine mostly stiff crystals without moments, the gap's dE/d ln V was on average 1.0 eV from the measured one and its dE/dP 7 meV per GPa, though a soft crystal's error per GPa can be many times that."}, "notes": ["The remaining notes are on the crystal's structure and ground state.", "With spin–orbit coupling a gap in r²SCAN+rVV10 is usually too narrow, so it needn't be nearer the real one than the gap without."], "caution": "Some of these results are doubtful; see the notes after them.", "structure": {"cell": {"a": 4.734, "c": 9.046}, "sites": [["Ba", "2g", 0, 0, 0.2408], ["Ag", "1c", "1/3", "2/3", 0], ["Ag", "1f", "2/3", "1/3", 0.5], ["Sb", "1d", "1/3", "2/3", 0.5], ["As", "1e", "2/3", "1/3", 0]], "relaxed_in": "r²SCAN+rVV10", "starting_structure": "a calculated one from the Open Quantum Materials Database"}, "values": {"gap_slope_with_pressure_meV_per_GPa": 64.8, "gap_slope_with_log_volume_eV": -3.04, "least_direct_gap_slope_with_log_volume_eV": -3.04, "hydrostatic_bulk_modulus_GPa": 46.9}, "ground_state": {"method": "r²SCAN+rVV10", "program": "dft", "energy_above_hull_meV_per_atom": 14, "band_gap_eV": 0.14, "band_gap_with_spin_orbit_eV": 0.0, "magnetic_order": "none"}, "notes_on_the_results": {"notes": ["With 1% less and more volume (steps of 0.01 in ln V), and the shape and atoms relaxed, the pressure changes by +0.48 and −0.46 GPa, which is a bulk modulus of 46.9 GPa. Each 1% of volume changes a by 0.22% and c by 0.55%.", "The r²SCAN+rVV10 gap changes by +31 meV when squeezed and by −30 meV when stretched, so dE/d ln V is −3.04 eV and dE/dP is 64.8 meV per GPa.", "The gap stays direct, so the least direct gap has nearly the same slope.", "Spin–orbit coupling closes the gap in r²SCAN+rVV10, so these values, which leave it out, may be far off.", "The remaining notes are on the crystal's structure and ground state.", "In r²SCAN+rVV10, a gap as narrow as this crystal's is often half the real one, or less."]}, "run_times": {"this_property": ["r²SCAN+rVV10 relaxation in a fixed cell, 5 runs (6 atoms, 256 k-points): from 14 s (1 step) to 19 s (2 steps) on 4 vCPUs (AMD EPYC), summing to 79 s.", "r²SCAN+rVV10 single point with band energies, 3 runs (6 atoms, 196 k-points): from 21 s (bands at 76 k-points) to 22 s (bands at 84 k-points) on 4 vCPUs (AMD EPYC), summing to 64 s.", "Together these used 9.5 vCPU-minutes."]}}